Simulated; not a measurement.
{"fragment": "CH3CNCH3", "formula": "C3H6N", "face": "IrSi(011)", "about": "Part of a network of reactions for the thermal atomic layer deposition of IrSi on itself. The slab was cut from the crystal at rev-vdW-DF2's lattice (a = 5.556, b = 3.295, c = 6.265 Å), and is 7.4 Å thick, with its lowest 50% of atoms held and Si outermost. In rev-vdW-DF2 it had the lowest surface energy, by only 1 to 3%, of 38 endings of 9 low-index faces that aren't polar, each in its smallest cell, at chemical potentials midway between those of the film's equilibria with its two neighbouring solids. In rev-vdW-DF2's tests of this slab with Cl, CO and an adatom, a finer k-mesh than the energies' moved an energy of adsorption by up to 0.03 eV (1.6%), and more held layers by 0.07 eV (4.1%), where the percentages are of those energies' mean size.", "method": "Plane-wave PAW DFT. rev-vdW-DF2 made the structures and vibrations, from starts that learned potentials proposed, and r²SCAN+rVV10, optB88-vdW and RPBE are single points on those structures. optB88-vdW is close kin to rev-vdW-DF2, so their agreement shows little, and RPBE has no dispersion, so it binds large fragments too weakly. A star marks what is adsorbed. Each fragment is alone in its cell on a clean face, where a film that grows is crowded and rough. Energies are electronic, with no zero-point energy unless they say so. The slab is Ir48Si48, with its lowest 48 atoms held, in a cell of 1.57 nm² by 25 Å, with a dipole correction. Its k-mesh is 2×2 shifted for structures and 2×2 shifted for energies, which are extrapolated from a Gaussian smearing of 0.2 eV. Each energy had a search for lower electronic states. rev-vdW-DF2's also tested for a magnet, and the other methods have spin only where it found one. Free molecules and solids were relaxed in rev-vdW-DF2 too, in cells and meshes of their own, and each method has one cutoff for them and the slab. Atoms count as bonded within 1.22 times the sum of their covalent radii plus 0.1 Å, and hollows of different stacking aren't told apart. Wavenumbers are with the slab held still, so by the reduced mass the stretch of a bond to one of its atoms is too low, by up to about half where that atom is much the lighter.", "search": "The learned potential PET-MAD relaxed 112 starts, which were made by docking it at random sites. It then tried 64 changes to the lowest. Another learned potential relaxed 144 more starts. DFT relaxed 2 of the proposed structures.", "known_errors": ["Against 9 binding energies of H, O and small molecules on Ru, Rh and Ir, derived from measurements, the mean absolute error was 0.33 eV (29% of the mean size) in rev-vdW-DF2, 0.49 (43%) in r²SCAN+rVV10, 0.33 (29%) in optB88-vdW and 0.29 (25%) in RPBE. In rev-vdW-DF2, all of them were too strong. RPBE's error is mostly that of NH₃ and two alkanes, which it binds too weakly or not at all. In rev-vdW-DF2, 7 differences between them of over 0.2 eV (0.61 on average) were 25% off, and 100% had the right sign. So rev-vdW-DF2 missed our pass mark (0.2 eV and 25%, with differences under 50% off and 85% right in sign). Trends between faces are barely tested. No measured case had a halogen, a precursor or a large ligand, or was on Mo or a compound.", "A random 75 early fragments were searched again, about three times as hard and from another seed. In rev-vdW-DF2 that found a state over 0.1 eV lower (3% of a mean formation energy) in 6 of them, by at most 0.8 eV. The larger ones among them had had about 50 to 65 starts on PET-MAD, where later ones have 112."], "formation_energy_eV": {"reaction": "3 CH4(g) + NH3(g) → CH3CNCH3* + 4.5 H2(g)", "rev-vdW-DF2": 1.76, "r²SCAN+rVV10": 1.94, "optB88-vdW": 1.75, "RPBE": 3.07, "range": "1.32 eV, 62% of their mean size (0.19 eV without RPBE)", "signs": "agree"}, "in_rev-vdW-DF2": {"bonded": "C to 1 Ir; N to 1 Si", "bonds_to_the_slab_Å": {"C5–Ir(s)": [2.02], "N6–Si(s)": [1.82]}, "own_bonds_Å": {"C1–C5": 1.5, "C5–N6": 1.32, "N6–C7": 1.46}, "bader_charge_e": -0.46, "bader_charges_e": {"C1": 0.01, "C5": 0.44, "N6": -1.43, "C7": 0.33}, "work_function_eV": {"clean": 4.95, "with_it": 4.25}, "d_band_centre_of_the_bonded_atoms_when_clean_eV": -2.08, "largest_move_of_a_slab_atom_Å": 0.22, "poses_and_their_eV_above_it_on_the_structures_mesh": [["C to 1 Ir; N to 1 Si", 0.0], ["C to 1 Ir; N to 1 Si", 0.1]], "structure_Å": "C1 0.00 0.00 2.36; H2 -0.45 0.54 3.22; H3 0.42 -0.94 2.76; H4 0.81 0.60 1.94; C5 -1.06 -0.29 1.34; N6 -2.17 -0.90 1.71; C7 -2.48 -1.43 3.03; H8 -1.72 -2.16 3.35; H9 -3.45 -1.93 2.99; H10 -2.53 -0.62 3.78; Ir(s) -1.02 0.21 -0.61; Si(s) -3.05 -0.99 0.11"}, "run_times": ["a search for a fragment's poses with the learned potential PET-MAD (106 atoms): 1,531 s on 16 vCPUs (Intel Xeon).", "relaxations with a learned potential, and not DFT (106 atoms): 15 s on one shared H100.", "rev-vdW-DF2 relaxation of a slab, 3 runs (96 to 106 atoms): 55 to 344 s each on 16 vCPUs (AMD EPYC, Intel Xeon).", "rev-vdW-DF2 single point on a slab, with a search for lower electronic states, 3 runs (96 to 106 atoms): 29 to 318 s each on 16 vCPUs (AMD EPYC).", "r²SCAN+rVV10 single point on a slab, with a search for lower electronic states, 2 runs (96 to 106 atoms): 116 to 163 s each on 16 vCPUs (AMD EPYC).", "optB88-vdW single point on a slab, with a search for lower electronic states, 2 runs (96 to 106 atoms): 31 to 48 s each on 16 vCPUs (AMD EPYC).", "RPBE single point on a slab, with a search for lower electronic states, 2 runs (96 to 106 atoms): 21 to 38 s each on 16 vCPUs (AMD EPYC).", "rev-vdW-DF2 force constants of an adsorbate by finite differences in the DFT code, 2 runs (106 atoms): 601 to 697 s each on 16 vCPUs (AMD EPYC)."]}